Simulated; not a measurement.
{"formula": "Cr2O3", "space_group": "R-3c", "property": "the optical frequencies, with the atoms that move in each", "method": {"name": "lattice dynamics at Γ, starting from the crystal as relaxed in revPBE+D3", "program": "our DFT code", "run_in": "revPBE+D3", "as_run": ["Our DFT code calculated the vibrations at Γ by perturbation theory in revPBE+D3, for the relaxed crystal, in its magnetic order."], "in_general": "The harmonic frequencies at the zone centre of the primitive cell are calculated in the ground state's own method and magnetic order, for a metal or an insulator. They leave out the longitudinal shift, anharmonicity and the rest of the zone, so they can't show that a crystal is stable. Against 15 or more crystals' measurements, r²SCAN's and HSE06's highest frequency was typically 2 or 3% off, more if soft. Our DFT code gives the force constants, or VASP the forces on displaced atoms, from which our own scripts take them. The scripts impose the crystal's symmetry and the acoustic sum rule, and find the modes."}, "notes": ["Our DFT code calculated the vibrations at Γ by perturbation theory in revPBE+D3, for the relaxed crystal, in its magnetic order."], "values": {"lowest_optical_vibration_at_Γ_in_cm⁻¹": 249, "highest_vibration_at_Γ_without_the_longitudinal_shift_in_cm⁻¹": 638}, "structure": {"cell": {"a": 4.917, "c": 13.74}, "sites": [["Cr", "12c", 0, 0, 0.1547], ["O", "18e", 0.3126, 0, 0.25]], "relaxed_in": "revPBE+D3", "starting_structure": "a measured one from the Crystallography Open Database"}, "notes_on_the_results": {"notes": ["Optical vibrations at Γ in cm⁻¹, each with the element that has the largest share of its kinetic energy: 249 (×2, 87% Cr), 250 (96% Cr), 252 (90% Cr), 293 (×2, 95% Cr), 320 (×2, 56% Cr), 371 (×2, 51% O), 381 (83% O), 398 (99% Cr), 425 (×2, 94% O), 451 (97% O), 493 (×2, 99% O), 503 (×2, 80% O), 509 (90% O), 521 (86% O), 575 (99% O), 590 (×2, 93% O), 608 (×2, 90% O), 638 (99% O). In a polar crystal these are the transverse frequencies.", "Each element's frequency in cm⁻¹, if one of its atoms moved in every primitive cell, all in step, with the other atoms held, as a root mean square over sites and directions: Cr 310 and O 490. The root mean square of all the frequencies at Γ, with the three acoustic ones as zero, is 427 cm⁻¹."]}, "run_times": {"this_calculation": ["Our DFT code, revPBE+D3 DFPT Γ-point phonons with their ground state (10 atoms, 196 k-points, spin-polarised): 69 s on 16 vCPUs (Intel Xeon)."]}}